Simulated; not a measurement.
{"formula": "HfMn2", "space_group": "P6_3/mmc", "property": "relaxed structure and ground state", "method": {"name": "rev-vdW-DF2", "program": "VASP 6.6.1", "in_general": "The crystal is relaxed with density functional theory in VASP, a plane-wave PAW code, using rev-vdW-DF2, a nonlocal van der Waals functional, with spin. DFT starts from a learned potential's guess (PET-MAD or PET-OMat) where that lies near the starting structure, and from the starting structure too where the guess goes far. A few collinear magnetic orders are tried wherever a moment survives, and the relaxation keeps the starting symmetry unless such an order lowers it. All this is at 0 K, for perfectly ordered crystals, without zero-point energy, spin–orbit coupling or a Hubbard U. VASP gives the energies, forces and stresses, and our own optimiser moves the atoms and the cell, with the stress corrected for the finite cutoff.", "caveats": ["This functional's exchange is a GGA's, which makes a magnetic insulator's gap far too narrow, or closes it. In our test rev-vdW-DF2 gave NiCl₂ 1.0 eV, where HSE06 gave 4.2."]}, "notes": ["This functional's exchange is a GGA's, which makes a magnetic insulator's gap far too narrow, or closes it. In our test rev-vdW-DF2 gave NiCl₂ 1.0 eV, where HSE06 gave 4.2."], "values": {"volume_Å3_per_atom": 13.77, "density_g_per_cm3": 11.59, "formation_energy_eV_per_atom": -0.298, "band_gap_eV": 0.0, "magnetic_order": "ferromagnetic", "net_spin_moment_μB_per_formula_unit": 1.03, "largest_atomic_spin_moment_μB": 0.93}, "structure": {"cell": {"a": 4.859, "c": 8.082}, "sites": [["Hf", "4f", "1/3", "2/3", 0.0634], ["Mn", "2a", 0, 0, 0], ["Mn", "6h", 0.8292, 0.6584, 0.25]], "relaxed_in": "rev-vdW-DF2", "starting_structure": "a measured one from the Crystallography Open Database", "before_relaxation": {"space_group": "P6_3/mmc", "cell": {"a": 4.995, "c": 8.213}, "sites": [["Hf", "4f", "1/3", "2/3", 0.063], ["Mn", "2a", 0, 0, 0], ["Mn", "6h", 0.833, 0.666, 0.25]]}}, "measured": ["Measured at an unlisted temperature: a = 4.995 Å and c = 8.213 Å (Wernick and Haszko, Journal of Physics and Chemistry of Solids 18, 207, 1961; COD 1523075). The relaxed volume is 6.9% smaller. In the measured cell, the relaxed fractional coordinates put every atom within 0.04 Å of its measured place."], "notes_on_the_results": {"notes": ["Relaxed HfMn₂: space group P6_3/mmc, 12 atoms in the primitive cell, 13.77 Å³ per atom, 11.59 g/cm³", "Neighbours: Hf has 12 Mn (3 at 2.85, 6 at 2.86 and 3 at 2.88 Å) and 4 Hf (3 at 2.99 and 1 at 3.02 Å). Mn1 has 6 Mn at 2.48 Å and 6 Hf at 2.85 Å [icosahedron]. Mn2 has 6 Mn (2 at 2.37, 2 at 2.48 and 2 at 2.49 Å) and 6 Hf (4 at 2.86 and 2 at 2.88 Å) [icosahedron].", "Formation energy: −0.298 eV per atom, from hcp Hf (space group P6_3/mmc) and antiferromagnetic γ-Mn (space group I4/mmm, not its usual form).", "Magnetism: ferromagnetic, with a net moment of 1.03 μB per formula unit (μ₀M = 0.290 T). The moments within atomic spheres, whose radii are about 0.4 of each atom's shortest bond and so grow with it, are Hf −0.08, Mn1 0.93, Mn2 0.45 μB. DFT often gives a metal weak moments that the real one lacks, so these may not be real.", "This is the lowest state found from 30 collinear starts. On the structure relaxed from parallel spins, rougher runs with fewer k-points give the states these energies in meV per magnetic atom, by the share of pairs that are opposed: parallel, −9.6; parallel (0.2 to 0.6 μB on only half of the Mn), −2.8; all of Mn1–Mn1 at 4.03 Å and none at 4.86 Å (0.5 μB on only 1/4 of the Mn), −0.5; no moments, 0. With each relaxed and with the full k-points, the best other state lies 9.9 meV per magnetic atom higher. The list leaves out further states, from −0.4 up. The atoms that count as magnetic here are 1/4 of the Mn.", "Band gap (rev-vdW-DF2): none, so it is a metal. The density of states at the Fermi level, averaged over about 0.1 eV, is 1.28 per eV per atom. Its spin polarisation is 28%, in favour of the majority spin."]}, "run_times": {"this_calculation": ["VASP, rev-vdW-DF2 single point, 36 runs (12 atoms): from 2.4 min (192 k-points, light settings) to 39 min (196 k-points, spin-polarised, light settings) on 16 vCPUs, summing to 5.9 h.", "VASP, rev-vdW-DF2 single point, 4 runs (24 atoms, 96 k-points, spin-polarised, light settings): 18 to 28 min each on 32 vCPUs, summing to 95 min.", "The learned potential PET-OMat, finite-difference Hessian to precondition DFT's relaxation, 15 runs: from 9 s (12 atoms) to 13 s (24 atoms) on 4 vCPUs, summing to 2.8 min.", "VASP, rev-vdW-DF2 relaxation, 12 runs (12 atoms): from 9.6 min (144 k-points, 6 steps) to 76 min (144 k-points, spin-polarised, 16 steps) on 16 vCPUs, summing to 6.2 h.", "VASP, rev-vdW-DF2 relaxation, 2 runs (24 atoms, 54 k-points, spin-polarised): 2.2 h (12 steps) and 2.4 h (10 steps) on 32 vCPUs (AMD EPYC).", "VASP, rev-vdW-DF2 relaxation, with its SCF unconverged, 2 runs (12 atoms, 320 k-points, spin-polarised): 66 to 69 min each on 16 vCPUs (AMD EPYC).", "VASP, check of an input that wasn't run, unfinished: 2 s on 16 vCPUs (AMD EPYC).", "VASP, rev-vdW-DF2 single point with band energies (12 atoms, 320 k-points, bands at 88 k-points, spin-polarised): 14 min on 16 vCPUs (AMD EPYC).", "Together these used 431 vCPU-hours."]}}